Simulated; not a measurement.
{"formula": "Ge2Ta2O7", "space_group": "Cmc2_1", "property": "dielectric response", "method": {"name": "r²SCAN perturbation theory, at 0 K", "program": "dft", "known_error": "In our tests against measurements, in r²SCAN, electronic permittivities over 5, in transition metals' compounds, were typically 16% too high (12 crystals)."}, "notes": ["The indices and the reflectance, at normal incidence, hold well below the gap and above the vibrations, and the polarisability is by Clausius and Mossotti's relation. A single permittivity is a mean over directions, and the single index and the reflectance follow from the mean electronic permittivity. The principal indices are listed lowest first, and the birefringence is their spread.", "Tensors have x along a and y in the plane of a and b, and a Born tensor is that of the atom at its site's listed position, with a row for each direction of the field. An element's sites are numbered in the structure's order.", "The listed frequencies are harmonic, at Γ and transverse, with each degenerate set given once, and a negative one is imaginary. Stability away from Γ wasn't calculated.", "The values leave out spin–orbit coupling.", "The remaining notes are on the crystal's structure and ground state.", "The gap in r²SCAN is typically 20 to 30% too narrow, by our tests."], "values": {"static_permittivity": null, "electronic_permittivity": 5.3, "ionic_permittivity": null, "refractive_index": 2.3, "principal_refractive_indices": [2.264, 2.319, 2.324], "birefringence": 0.059, "reflectance_below_the_gap": 0.156, "electronic_polarisability_Å3_per_formula_unit": 20.4, "static_permittivity_tensor": null, "electronic_permittivity_tensor": [[5.4, 0, 0], [0, 5.38, 0], [0, 0, 5.13]], "born_charges_e": [{"site": "Ge1", "mean": 3.19, "tensor": [[4.11, 0, 0], [0, 2.81, -0.48], [0, -0.33, 2.65]]}, {"site": "Ge2", "mean": 3.04, "tensor": [[3.91, 0, 0], [0, 3.05, -0.24], [0, 0.26, 2.17]]}, {"site": "Ta1", "mean": 7.24, "tensor": [[7.16, 0, 0], [0, 7.73, -0.74], [0, 0.32, 6.84]]}, {"site": "Ta2", "mean": 6.92, "tensor": [[6.42, 0, 0], [0, 7.19, -0.04], [0, -0.44, 7.16]]}, {"site": "O1", "mean": -2.89, "tensor": [[-4.79, 0, 0], [0, -1.13, 0.35], [0, 0.13, -2.76]]}, {"site": "O2", "mean": -3.11, "tensor": [[-5.6, 0, 0], [0, -2.5, -0.02], [0, 0.29, -1.24]]}, {"site": "O3", "mean": -2.68, "tensor": [[-1.29, 0, 0], [0, -4.41, -0.39], [0, -1.13, -2.33]]}, {"site": "O4", "mean": -2.78, "tensor": [[-3.33, 0, 0], [0, -2.02, 1.65], [0, 0.84, -2.98]]}, {"site": "O5", "mean": -2.99, "tensor": [[-1.42, 0, 0], [0, -4.08, 2.43], [0, 2.27, -3.48]]}, {"site": "O6", "mean": -3.1, "tensor": [[-3.57, 0, 0], [0, -2.94, -1.31], [0, -1.23, -2.78]]}, {"site": "O7", "mean": -2.85, "tensor": [[-1.59, 0, 0], [0, -3.71, -1.73], [0, -1.74, -3.25]]}], "infrared_active_frequencies_cm-1": [-172, -116, 38, 70, 81, 83, 105, 115, 117, 125, 140, 143, 150, 153, 176, 177, 195, 223, 230, 236, 246, 258, 261, 272, 275, 277, 279, 285, 295, 304, 307, 307, 369, 373, 417, 419, 424, 446, 460, 496, 526, 534, 593, 595, 620, 622, 687, 723, 768, 825, 852, 908], "permittivity_that_each_adds": null, "other_optical_frequencies_cm-1": [-181, -104, 62, 94, 136, 222, 249, 286, 292, 591, 621], "highest_polar_longitudinal_frequency_cm-1": 908}, "structure": {"cell": {"a": 3.907, "b": 26.117, "c": 5.691}, "sites": [["Ge", "4a", 0, 0.0672, 0], ["Ge", "4a", 0, 0.2116, 0.3516], ["Ta", "4a", 0, 0.3374, 0.4053], ["Ta", "4a", 0, 0.4449, 0.9353], ["O", "4a", 0, 0.0577, 0.3508], ["O", "4a", 0, 0.1495, 0.9347], ["O", "4a", 0, 0.2768, 0.2201], ["O", "4a", 0, 0.2981, 0.6849], ["O", "4a", 0, 0.3863, 0.1219], ["O", "4a", 0, 0.4059, 0.603], ["O", "4a", 0, 0.494, 0.1676]], "relaxed_in": "r²SCAN", "starting_structure": "a calculated one from the Alexandria database"}, "ground_state": {"method": "r²SCAN", "program": "dft", "energy_above_hull_meV_per_atom": 160, "magnetic_order": "none"}, "notes_on_the_results": {"notes": ["The static permittivity is too unsure to count as a result. A vibration at Γ is imaginary, at 181i cm⁻¹, so in r²SCAN the crystal would distort, unless zero-point motion or heat holds it. The ions' response holds only at a minimum. Moving the atoms along the vibration at 181i cm⁻¹ would lower the space group to P2_1. From the electrons and the real vibrations alone, the static permittivity would be 26.2 along a, 44.3 along b and 24.4 along c, with a mean of 31.6. That leaves out a polar vibration that came out imaginary or at zero, so a real crystal's value may be far higher for a field along that vibration's dipole.", "The lowest optical vibration's kinetic energy is 58% Ge and 41% O, and the highest one's 98% O.", "By site, the lowest vibration's kinetic energy is 58% Ge2 and 37% O4."]}, "run_times": {"this_property": ["r²SCAN DFPT Γ-point phonons, permittivity and Born charges with their ground state (22 atoms, 80 k-points, further k-points of its own for the field's response): 8.9 min on 4 vCPUs (Intel Xeon 6975P-C)."]}}